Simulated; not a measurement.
{"formula": "MnOs2O8", "space_group": "P-1", "property": "effective masses", "method": {"name": "r²SCAN+rVV10 without spin–orbit coupling or phonons, as the bare bands' conductivity masses, averaged over each edge's carriers at 300 K", "program": "The DFT code and BoltzTraP2 26.3.1", "known_error": "We have no test on magnets, whose masses depend strongly on the functional."}, "notes": ["A carrier's mass is the harmonic mean over directions.", "The distance to the next band is the least at one k-point, among the states within 0.1 eV of the edge.", "Spin–orbit coupling on its heavy atoms can change the masses markedly.", "The moments are held in their order, which a real crystal may have lost at 300 K. Another order, even of nearly the same energy, can halve or double a heavy mass.", "The remaining notes are on the crystal's structure and ground state.", "The crystal's structure is within 0.1 Å of space group C2/m.", "Without a U, the gap in r²SCAN+rVV10 of a compound with moments on an open d shell can be several times too narrow.", "r²SCAN+rVV10 can choose the wrong magnetic order, or give one to a crystal that really has none."], "caution": "Some of these results are doubtful; see the notes after them.", "structure": {"cell": {"a": 5.27, "b": 5.331, "c": 5.371, "alpha": 68.13, "beta": 85, "gamma": 84.95}, "sites": [["Mn", "1a", 0, 0, 0], ["Os", "2i", 0.2958, 0.6433, 0.6379], ["O", "2i", 0.1579, 0.3608, 0.8784], ["O", "2i", 0.1633, 0.8897, 0.3571], ["O", "2i", 0.2978, 0.8443, 0.8433], ["O", "2i", 0.36, 0.4027, 0.3995]], "relaxed_in": "r²SCAN+rVV10", "starting_structure": "a calculated one from the Open Quantum Materials Database"}, "values": {"electron_mass_mₑ": 1.3, "electron_masses_by_direction_mₑ": {"at 10° from [01−1]": 0.61, "at 11° from [011]": 1.5, "at 3° from a": 17}, "electron_density_of_states_mass_mₑ": 3.5, "effective_density_of_conduction_states_at_300_K_per_cm3": 1.6e+20, "distance_to_the_next_conduction_band_of_its_spin_eV": 0.2, "hole_mass_mₑ": 0.75, "hole_masses_by_direction_mₑ": {"at 22° from [10−1]": 0.39, "at 23° from [1−11]": 0.81, "at 12° from [110]": 5.8}, "hole_density_of_states_mass_mₑ": 1.1, "effective_density_of_valence_states_at_300_K_per_cm3": 2.7e+19, "distance_to_the_next_valence_band_of_its_spin_eV": 0.47}, "ground_state": {"method": "r²SCAN+rVV10", "program": "dft", "energy_above_hull_meV_per_atom": 147, "magnetic_order": "antiferromagnetic", "kind_of_order_is_decided_in_this_method": false}, "notes_on_the_results": {"notes": ["The gap of these bands, 0.13 eV, is well under HSE06's, 1.11, but HSE06 can overstate the gaps of such compounds, so either may be the nearer.", "The real crystal may be a metal, without these band edges.", "The magnetic cell is twice as large as the crystal's primitive cell. That folds the bands, so the next band can be the same one, brought from another wavevector.", "The remaining notes are on the crystal's structure and ground state.", "The crystal's relaxation began in space group P-3 with 11 atoms in the primitive cell, and didn't keep that symmetry.", "The magnetic order is undecided, since the states that were compared may fill their orbitals differently."]}, "run_times": {"this_property": ["r²SCAN+rVV10 single point with band energies, 5 runs (22 atoms, 147 k-points, spin-polarised): from 22 s (bands at 98 k-points) to 54 s (bands at 320 k-points) on 16 vCPUs (AMD EPYC), summing to 3.1 min.", "BoltzTraP2, band interpolation and Boltzmann transport (22 atoms, 12 bands, 604 irreducible k-points): 12 s on 4 vCPUs (AMD EPYC).", "Together these used 50 vCPU-minutes."]}}